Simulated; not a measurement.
{"formula": "HfCoPdZn", "space_group": "F-43m", "property": "magnetic ground state among collinear orders", "method": {"name": "r²SCAN", "program": "dft", "known_error": "On metals of V to Ni other than oxides and halides in our tests, it told rightly whether a magnet has a net moment or is an antiferromagnet in 82 of 96, made strong magnets' net moments 14% too large on average, and gave moments to 13 of 22 that have no magnetic order. Its competing phases and elements may have used any of our builds. Put on one zero, their energies agreed within 0.13 meV per atom in nine of ten, but about one magnetic run in fifty ended in another state."}, "notes": ["The moments are spins alone, and a site's is that within a sphere whose radius is about 0.4 of its atom's shortest bond.", "The values with spin–orbit coupling rest on a further run, with no atom moved and the spins started along c. All the others leave it out.", "r²SCAN puts the magnetic metals Cr, Fe and Co too low in energy beside many of their compounds, so one that has been made can seem unstable, most of all where that element is among its competing phases.", "Plain r²SCAN's moments in the antiferromagnetic metals that we tested were about right where the measured ones are large, but 1 to 2 μB too high where those are about 2 μB or less. Plain r²SCAN also gives moments, small or large, to many metals that have no magnetic order."], "caution": "Some of these results are doubtful; see the notes after them.", "structure": {"cell": {"a": 6.209}, "sites": [["Hf", "4a", 0, 0, 0], ["Co", "4c", 0.25, 0.25, 0.25], ["Pd", "4d", 0.75, 0.75, 0.75], ["Zn", "4b", 0.5, 0.5, 0.5]], "relaxed_in": "r²SCAN", "starting_structure": "a calculated one from the Alexandria database"}, "values": {"magnetic_order": "antiferromagnetic", "kind_of_order_is_decided_in_this_method": true, "net_moment_μB_per_formula_unit": 0.0, "site_moments_μB": {"Co": [1.51, -1.51], "Pd": [0.06, -0.06]}, "with_spin_orbit": {"sizes_of_spin_moments_μB": {"Co": 1.51}}, "without_it_on_the_same_k_points": {"sizes_of_spin_moments_μB": {"Co": 1.52}}, "list_of_orders": [{"order": "the ground state's order (spins opposed in 2/3 of the Co–Co pairs at 4.39 Å)", "energy_meV_per_magnetic_atom": -53}, {"order": "parallel spins", "energy_meV_per_magnetic_atom": 0}, {"order": "spins opposed in half of the Co–Co pairs at 4.39 Å", "energy_meV_per_magnetic_atom": 113}]}, "ground_state": {"method": "r²SCAN", "program": "dft", "energy_above_hull_meV_per_atom": 47}, "notes_on_the_results": {"notes": ["By their coarse meshes of k-points, the list's energies can be several meV off.", "The crystal's relaxation moved far from the starting structure.", "The crystal's relaxation began in space group I-4m2 with 4 atoms in the primitive cell, and ended within 0.03 Å of the higher symmetry of space group F-43m.", "Spins are opposed in 2/3 of the Co–Co pairs at 4.39 Å and in none at 6.21 Å. The spins form alternating (100) layers, 3.1 Å apart.", "This is the lowest state found from 13 collinear starts. The list's distances and energies, per Co, are from rougher runs with fewer k-points, on one structure close to the final one. With the two compared states relaxed and with the full k-points, this state lies 50 meV per Co below parallel spins."]}}